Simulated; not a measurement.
{"subject": "Diffusion of one Co adatom on one layer of pseudomorphic Ir on Rh(111)", "series": ["Adatoms on one layer of pseudomorphic Ir on Rh(111), in which the adatom changes", "Co adatoms on Rh(111), with a pseudomorphic cap beneath them, in which the cap changes"], "substrate": "The cell has Ir₁₆Rh₄₈ and one adatom, in 10.69 × 10.69 Å at 60°, and is 22.1 Å high. It was cut from the fcc crystal (a = 3.780 Å in PBEsol), with close-packed rows along x, and its lowest 32 atoms are held. The added element's arrangement is a chosen model, begun on the sites that continue the metal's own stacking, and wasn't compared with others, such as mixed, clustered or misfitted ones. The clean slab was relaxed in each semilocal method, also from one random shake, which found nothing lower by over 0.02 eV. No other reconstruction was tried, whatever the real face does.", "method": {"PBEsol": "Plane-wave PAW in the DFT code, with a cutoff of 420 eV (the middle of a smooth one), 3 × 3 k-points centred on Γ, Gaussian smearing of 0.15 eV extrapolated to zero, and a dipole correction. Spin is collinear, with a free moment. Each site and saddle is converged to 0.03 eV/Å on DFT's own forces, and each saddle's DFT curvature along its path is negative or nearly zero, unless a doubt says otherwise. Forces had an SCF tolerance of 1e-6 eV an atom, which is looser than the default. Each energy had the default, and the program's search for lower electronic states. In a magnetic slab that search keeps the order of the slab's moments.", "r²SCAN+rVV10": "Converged in the same way at its own lattice constant (+0.2%), with a cutoff of 570 eV. Its points began at PBEsol's, and it had no search of its own for other sites or paths.", "RPBE": "Converged in the same way at its own lattice constant (+1.9%), with a cutoff of 420 eV. Its points began at PBEsol's, and it had no search of its own for other sites or paths.", "search": "The learned potential PET-OMat-S v1.0.0, corrected to this case's 11 PBEsol points, proposed the structures. From 6 unlike places it found 2 sites and traced 2 paths between sites, and 4 exchanges with one surface atom, of which DFT followed the lowest if it came within about 0.6 eV of the hops. Every energy here is DFT's, but which sites a saddle joins, and the stability of each point in other directions, rest on that corrected potential. An exchange that DFT didn't follow can still end far below the adatom's lowest site.", "left_out": "The energies have no zero-point or thermal part, and no spin–orbit coupling. The cell is neutral, and the surface has no defects but those named."}, "known_errors": ["No measurement on a strained, capped, alloyed or partly covered metal was compared. Against 87 measured barriers on flat faces, mostly of metals, r²SCAN+rVV10's median error is 26% (0.08 eV), more often too high than too low, which misses our mark of 20%. Between cases that share an adatom or a substrate and differ by over 0.1 eV, it has the right order in 169 of 186 pairs, with a mean error of 47% of the mean difference. The measurements have errors too, and those of different laboratories sometimes differ severalfold. On the 67 that all three have, the median errors are 25% in r²SCAN+rVV10, 26% in PBEsol and 19% in RPBE.", "Against 26 measured adsorption energies of metal atoms, nearly all on metals, r²SCAN+rVV10's median error is 26% (0.53 eV; always guessing the measured median gives 15%), and it binds too strongly in 21. That misses our mark of 10%.", "A harder search from other starts, begun on another potential, was made for 24 random cases of this sort. It changed none of 31 barriers by over 0.03 eV, and 2 more had a value in only one of the searches. Rearranged structures are only met by chance, and it met one over 0.1 eV below the usual search's lowest in 1 of those cases. In one its lowest site was 1.6 eV (20%) higher.", "In 15 random cases on flat metals, two more layers with a finer k-mesh and more vacuum changed barriers by a mean of 0.01 eV (2% of their mean size) and at most 0.03 eV, and adsorption energies by a mean of 0.04 eV (1% or less of their mean size) and at most 0.14 eV. In 1 case the larger cell gave no barrier. In one more the two cells' lowest sites were unlike structures, 2.8 eV apart.", "In 11 random cases on flat metals, a wider cell changed barriers by a mean of 0.01 eV (3% of their mean size) and at most 0.07 eV, and adsorption energies by a mean of 0.04 eV (1% of their mean size) and at most 0.11 eV. In one more the two cells' lowest sites were unlike structures, 1.1 eV apart."], "meanings": "An adsorption energy is from the clean slab and the free atom, and is negative where the atom binds. A barrier for hopping is the highest saddle on the lowest route that was found from the adatom's lowest site to a copy of it, less that site's energy. A structure counts as rearranged, and not as a site, if an atom of the slab has left its place, or if the adatom lies over 2 Å below where it would touch the slab from above (by covalent radii).", "doubts": ["Some of these results are doubtful; see the notes after them."], "energies_eV": {"barrier for hopping, in the easiest direction": {"PBEsol": 0.259, "r²SCAN+rVV10": 0.19, "RPBE": 0.194}, "adsorption energy": {"PBEsol": -4.635, "r²SCAN+rVV10": -4.083, "RPBE": -3.493}}, "agreement_between_methods": ["The barrier for hopping spans 0.069 eV among these 3 methods, or 32% of their mean size.", "The adsorption energy spans 1.142 eV among these 3 methods, or 28% of their mean size.", "They agree on the sign of each energy that more than one of them gives."], "rates_per_second": {"about": "At 25, 100, 250 and 400 °C, for crossing one copy of that saddle from the site that its barrier counts from, by transition-state theory with no tunnelling or recrossing. Every method takes PBEsol's prefactors, which treat the adatom alone, on a held slab, as a quantum harmonic oscillator. The prefactors haven't been checked against measurements, and an error of 0.1 eV in a barrier changes a rate 49-fold at 25 °C and 5.6-fold at 400 °C.", "hopping, in the easiest direction": {"prefactor": "3.5e12, 3.4e12, 3.4e12, 3.4e12 (from vibrations of 4.1, 4.1 and 7.3 THz at the site, and 4.9 and 7.4 THz across the saddle)", "PBEsol": "1.4e8, 1.1e9, 1.1e10, 4.0e10", "r²SCAN+rVV10": "2.1e9, 9.4e9, 5.1e10, 1.3e11", "RPBE": "1.8e9, 8.3e9, 4.7e10, 1.2e11", "fastest_over_slowest": "15, 8.5, 4.6, 3.3"}}, "routes_in_PBEsol": {"barrier for hopping, in the easiest direction": "Routes of this height span the whole plane. On the corrected potential one of them has 2 moves, of 1.5 and 1.5 Å, and advances by (1.3, 2.3) Å."}, "sites_and_saddles_in_PBEsol": {"lowest site": {"place": "an hcp hollow (above an atom of the second layer)", "nearest_neighbours_A": "3 Ir at 2.34", "height_over_the_clean_slab's_outermost_atom_A": 1.74, "most_displaced_atom_of_the_slab": "Ir, by 0.10 Å", "adatom's_Bader_charge_e": 0.38, "adatom's_Hirshfeld_moment_muB": 1.86, "cell's_moment_muB": 1.97, "change_in_the_work_function_eV": -0.61, "atoms_around_the_adatom_A": "Co 0.00 0.00 0.00; Ir 1.41 0.82 -1.68; Ir -1.41 0.82 -1.68; Ir 0.00 -1.63 -1.68; Ir 2.69 -1.55 -1.74; Ir -2.69 -1.55 -1.74; Ir 0.00 3.10 -1.74; Rh 0.00 0.00 -3.87"}, "saddle of the hop": {"energy_over_the_lowest_site_eV": 0.259, "place": "a bridge", "nearest_neighbours_A": "2 Ir at 2.29", "height_over_the_clean_slab's_outermost_atom_A": 1.81, "most_displaced_atom_of_the_slab": "Ir, by 0.10 Å", "adatom's_Bader_charge_e": 0.39, "adatom's_Hirshfeld_moment_muB": 1.93, "cell's_moment_muB": 1.96, "change_in_the_work_function_eV": -0.67, "adatom's_rough_share_of_the_motion_along_the_path": 0.97, "atoms_around_the_adatom_A": "Co 0.00 0.00 0.00; Ir -1.44 -0.01 -1.79; Ir 1.44 -0.01 -1.79; Ir 0.00 2.28 -1.75; Ir 0.00 -2.33 -1.75; Ir -2.69 2.31 -1.81; Ir 2.69 2.31 -1.81; Ir -2.69 -2.35 -1.82; Ir 2.69 -2.35 -1.82; Rh 0.00 -0.80 -3.96"}, "other site 1": {"energy_over_the_lowest_site_eV": 0.067, "place": "an fcc hollow (above no atom of the second layer)", "nearest_neighbours_A": "3 Ir at 2.36", "height_over_the_clean_slab's_outermost_atom_A": 1.8, "most_displaced_atom_of_the_slab": "Ir, by 0.09 Å", "adatom's_Bader_charge_e": 0.38, "adatom's_Hirshfeld_moment_muB": 1.84, "cell's_moment_muB": 1.99, "change_in_the_work_function_eV": -0.65, "atoms_around_the_adatom_A": "Co 0.00 0.00 0.00; Ir 1.39 -0.80 -1.73; Ir 0.00 1.61 -1.73; Ir -1.39 -0.80 -1.73; Ir 2.69 1.55 -1.79; Ir 0.00 -3.10 -1.79; Ir -2.69 1.55 -1.79"}}, "clean_surface": {"work_function_eV": {"PBEsol": 5.62, "r²SCAN+rVV10": 5.64, "RPBE": 5.36}, "top_layer's_d_band_centre_from_the_Fermi_level_eV": {"PBEsol": {"Ir": -2.26}}, "largest_Hirshfeld_moment_of_an_atom_muB": {"PBEsol": 0.0, "r²SCAN+rVV10": 0.35, "RPBE": 0.0}}, "free_atom": {"moment_muB": {"PBEsol": 3.0, "r²SCAN+rVV10": 3.0, "RPBE": 3.0}}, "notes_on_the_results": {"doubts": ["For the lowest site, saddle of the hop, other site 1 and clean slab, the program warned in r²SCAN+rVV10 that it couldn't confirm the electronic state as the lowest.", "The clean slab is magnetic in r²SCAN+rVV10 (up to 0.35 μB on an atom), but not in PBEsol and RPBE. That magnetism may be an error of the functional, which its values then carry."]}, "run_times": ["r²SCAN+rVV10 relaxation of a bulk metal in the DFT code (1 atoms): 9 s on 8 vCPUs (AMD EPYC).", "r²SCAN+rVV10 relaxation of a clean slab (64 atoms): 2,018 s on 16 vCPUs (AMD EPYC).", "PBEsol relaxation of a bulk metal in the DFT code (1 atoms): 8 s on 8 vCPUs (AMD EPYC).", "PBEsol relaxation of a clean slab, 2 runs (64 atoms): 39 to 320 s each on 16 vCPUs (AMD EPYC).", "search for sites and paths on the learned potential PET-OMat-S v1.0.0 (65 atoms): 341 s on 8 vCPUs (AMD EPYC).", "PBEsol single points that steer the search in the DFT code, 2 runs (65 atoms): 171 to 279 s each on 16 vCPUs (AMD EPYC 9755, Intel Xeon).", "search for sites and paths on the learned potential PET-OMat-S v1.0.0, corrected to the DFT points so far, 2 runs (65 atoms): 92 to 124 s each on 8 vCPUs (AMD EPYC).", "PBEsol points that settle a minimum, and its search for lower states, in the DFT code, 2 runs (65 atoms): 174 to 452 s each on 16 vCPUs (AMD EPYC, Intel Xeon).", "PBEsol points that settle a saddle, and its search for lower states, in the DFT code (65 atoms): 278 s on 16 vCPUs (AMD EPYC).", "PBEsol single point of a clean slab, with the search for lower states, in the DFT code (64 atoms): 293 s on 16 vCPUs (AMD EPYC).", "PBEsol states of a free atom in the DFT code (1 atoms): 26 s on 8 vCPUs (AMD EPYC).", "PBEsol single points for the adatom's vibrations in the DFT code, 2 runs (65 atoms): 291 to 344 s each on 16 vCPUs (AMD EPYC).", "r²SCAN+rVV10 single point of a clean slab, with the search for lower states, in the DFT code (64 atoms): 1,140 s on 16 vCPUs (AMD EPYC).", "r²SCAN+rVV10 states of a free atom in the DFT code (1 atoms): 275 s on 8 vCPUs (AMD EPYC).", "r²SCAN+rVV10 points that settle a minimum, and its search for lower states, in the DFT code, 2 runs (65 atoms): 1,685 to 2,492 s each on 16 vCPUs (AMD EPYC, Intel Xeon).", "r²SCAN+rVV10 points that settle a saddle, and its search for lower states, in the DFT code (65 atoms): 3,409 s on 16 vCPUs (AMD EPYC).", "RPBE relaxation of a bulk metal in the DFT code (1 atoms): 8 s on 8 vCPUs (AMD EPYC).", "RPBE relaxation of a clean slab, 2 runs (64 atoms): 64 to 472 s each on 16 vCPUs (AMD EPYC).", "RPBE single point of a clean slab, with the search for lower states, in the DFT code (64 atoms): 372 s on 16 vCPUs (AMD EPYC).", "RPBE states of a free atom in the DFT code (1 atoms): 30 s on 8 vCPUs (AMD EPYC).", "RPBE points that settle a minimum, and its search for lower states, in the DFT code, 2 runs (65 atoms): 453 to 660 s each on 16 vCPUs (Intel Xeon).", "RPBE points that settle a saddle, and its search for lower states, in the DFT code (65 atoms): 334 s on 16 vCPUs (AMD EPYC)."]}